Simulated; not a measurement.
{"formula": "Li2SO4·H2O", "space_group": "P2_1", "property": "the band gap as a Kohn–Sham gap plus an explicit derivative discontinuity", "method": {"name": "the GLLB-SC potential, starting from the crystal as relaxed in r²SCAN", "program": "GPAW 26.7.0", "run_in": "GLLB-SC", "in_general": "Kuisma and colleagues' potential (2010) models exact exchange, and jumps when an electron is added. It runs self-consistently on the ground state's structure, in any antiferromagnetic order, without spin–orbit coupling. Against measured gaps (Tran and Blaha's list, 2017), at measured cells, ours err by 0.35 eV without bias for 29 common s–p semiconductors. They average 0.8 eV too high for 19 wide-gap insulators, and 0.9 too low for four copper(I) compounds. GPAW gives the levels and the discontinuity, and our own scripts find the band edges. Any check in JDFTx uses pseudopotentials from an atomic solver of our own, since it can't read GPAW's files."}, "values": {"band_gap_in_GLLB-SC_in_eV": 10.31, "excess_of_the_least_direct_gap_over_the_band_gap_in_GLLB-SC_in_eV": 0}, "structure": {"cell": {"a": 5.457, "b": 4.82, "c": 8.134, "beta": 107.05}, "sites": [["Li", "2a", 0.0593, 0, 0.3953], ["Li", "2a", 0.1959, 0.5099, 0.0068], ["H", "2a", 0.4719, 0.8927, 0.3149], ["H", "2a", 0.4931, 0.6348, 0.5485], ["S", "2a", 0.209, 0.0122, 0.7919], ["O", "2a", 0.0645, 0.124, 0.621], ["O", "2a", 0.1028, 0.1331, 0.9244], ["O", "2a", 0.1764, 0.7065, 0.79], ["O", "2a", 0.4138, 0.9645, 0.4088], ["O", "2a", 0.4811, 0.0869, 0.8287]], "relaxed_in": "r²SCAN", "starting_structure": "a measured one from the Crystallography Open Database"}, "notes_on_the_results": {"notes": ["Band gap in GLLB-SC, by GPAW, on the structure that r²SCAN gave: 10.31 eV, direct, at Γ.", "The Kohn–Sham levels lie 7.41 eV apart, and the derivative discontinuity raises the empty ones by 2.90 eV.", "Band gap in r²SCAN itself, by our DFT code in the ground state: 6.48 eV, direct, at Γ."]}, "run_times": {"this_calculation": ["GPAW, GLLB-SC ground state and band-edge search (20 atoms, 48 k-points): 5.1 min on 16 vCPUs (AMD EPYC)."]}}